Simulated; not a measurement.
{"material": "amorphous Ga₀.₈Al₀.₂O₁.₀₉N₀.₂₇ on 4H-SiC", "family": "amorphous insulators on GaN and silicon carbide", "design": {"channel": "4H-SiC", "host": "Ga", "guest": "Al", "share": 0.2, "nitrogen": 0.2}, "what": "one periodic stack of amorphous Ga₀.₈Al₀.₂O₁.₀₉N₀.₂₇ and 4H-SiC(0001), with two interfaces", "formula": "Al10Ga40C120H24N16O63Si120", "method": "Quenched from the melt with the learned potential PET-MAD, and partly relaxed in r²SCAN with the channel's inner planes held. The barriers use this stack's line-up, HSE06 edges for the channel, and dielectric-dependent PBE0 edges for the vibrating glass. The channel is two mirrored halves, whose backs are capped with hydrogen and face each other across a gap.", "check_against_measurements": {"summary": "Barriers for holes were compared with 18 photoemission values from three groups, mostly of simple oxides on GaN. A change of insulator within one group's values was 0.63 eV off, against 1.03 eV for predicting no change, but among the metal oxides alone it was hardly better than predicting no change. Barriers for electrons failed the same check (1.6 eV off, no better than no change), and oxynitrides, the interface's own dipole and the other properties are unchecked.", "properties": {"barrier for holes": {"bar": "missed, with an error in a change of 0.63 eV, where 0.5 was allowed and predicting no change gives 1.03", "least_change_taken_as_resolved": "0.65 eV"}}, "failed": {"barrier for electrons": "an error in a change of 1.63 eV, against a bar of 0.50 and 1.60 for predicting no change"}}, "known_limit": "Against 12 measured cases on GaN and SiC, ten of this method's conduction edges were within about 0.8 eV, as often high as low. MgO's was about 3 eV too low, and that of an oxide of Al and Ti 1.5 eV too high. So a change in the barrier for electrons between insulators was no better than predicting none.", "caveats": ["By our own rule, a cell is partly crystallised if its cations' strongest Bragg peak is over half a perfect crystal's. Glassy ones have 0.15 to 0.4 of it, and some lie between.", "The hybrid's gaps of these glasses can miss those of real films by about 2 eV either way. Silica's is 9.9 eV against a measured 8.9 (Afanas'ev and Stesmans, 2000), and MgO's barriers on GaN are 2.3 eV for holes and 0.1 for electrons, against a measured 1.2 and 2.8 (Supardan and colleagues, 2019)."], "quench_ps": 13.8, "partly_crystallised": false, "strongest_bragg_peak_of_the_cations": 0.223, "barriers_ev": {"electrons": -1.427, "holes": 2.478}, "r2scan_gap_at_one_k_point_ev": 1.18, "largest_force_left_ev_angstrom": 0.051, "structure_from_learned_potential": {"lattice_angstrom": [[9.228, 5.328, 0.0], [-9.228, 5.328, 0.0], [0.0, 0.0, 47.428]], "sites_fractional": [["Si", 0.998, 0.502, 0.5782], ["Si", 0.1705, 0.8374, 0.5789], ["Si", 0.9997, 0.0072, 0.5781], ["Si", 0.1722, 0.3421, 0.5754], ["Si", 0.331, 0.6699, 0.5765], ["Si", 0.3361, 0.1731, 0.5784], ["Si", 0.5002, 0.5031, 0.5776], ["Si", 0.6604, 0.8293, 0.5773], ["Si", 0.5033, 0.0053, 0.5775], ["Si", 0.671, 0.3408, 0.5794], ["Si", 0.8369, 0.6708, 0.5789], ["Si", 0.8357, 0.1695, 0.5776], ["C", 0.164, 0.6696, 0.5647], ["C", 0.3339, 0.0035, 0.5653], ["C", 0.1673, 0.1699, 0.5644], ["C", 0.3372, 0.5063, 0.5631], ["C", 0.4987, 0.8363, 0.5637], ["C", 0.5027, 0.3371, 0.5651], ["C", 0.6685, 0.6669, 0.5648], ["C", 0.8307, 0.9997, 0.5647], ["C", 0.6703, 0.1726, 0.5653], ["C", 0.8345, 0.5045, 0.5645], ["C", 0.0038, 0.84, 0.5662], ["C", 0.0006, 0.3365, 0.5644], ["Si", 0.1658, 0.6673, 0.5249], ["Si", 0.3329, 0.0002, 0.5251], ["Si", 0.1666, 0.1666, 0.5247], ["Si", 0.3344, 0.5013, 0.5241], ["Si", 0.4999, 0.8339, 0.5245], ["Si", 0.5008, 0.3341, 0.5251], ["Si", 0.667, 0.6662, 0.525], ["Si", 0.8327, 0.9998, 0.5248], ["Si", 0.6675, 0.1679, 0.5251], ["Si", 0.8331, 0.5006, 0.525], ["Si", 0.0009, 0.8345, 0.5254], ["Si", 0.9995, 0.3338, 0.5247], ["C", 0.1667, 0.5, 0.5116], ["C", 0.3333, 0.8333, 0.5116], ["C", 0.1667, 1.0, 0.5116], ["C", 0.3333, 0.3333, 0.5116], ["C", 0.5, 0.6667, 0.5116], ["C", 0.5, 0.1667, 0.5116], ["C", 0.6667, 0.5, 0.5116], ["C", 0.8333, 0.8333, 0.5116], ["C", 0.6667, 1.0, 0.5116], ["C", 0.8333, 0.3333, 0.5116], ["C", 0.0, 0.6667, 0.5116], ["C", 0.0, 0.1667, 0.5116], ["Si", 0.1667, 0.5, 0.4716], ["Si", 0.3333, 0.8333, 0.4716], ["Si", 0.1667, 1.0, 0.4716], ["Si", 0.3333, 0.3333, 0.4716], ["Si", 0.5, 0.6667, 0.4716], ["Si", 0.5, 0.1667, 0.4716], ["Si", 0.6667, 0.5, 0.4716], ["Si", 0.8333, 0.8333, 0.4716], ["Si", 0.6667, 1.0, 0.4716], ["Si", 0.8333, 0.3333, 0.4716], ["Si", 0.0, 0.6667, 0.4716], ["Si", 0.0, 0.1667, 0.4716], ["C", 0.1667, 0.6667, 0.4583], ["C", 0.3333, 0.0, 0.4583], ["C", 0.1667, 0.1667, 0.4583], ["C", 0.3333, 0.5, 0.4583], ["C", 0.5, 0.8333, 0.4583], ["C", 0.5, 0.3333, 0.4583], ["C", 0.6667, 0.6667, 0.4583], ["C", 0.8333, 0.0, 0.4583], ["C", 0.6667, 0.1667, 0.4583], ["C", 0.8333, 0.5, 0.4583], ["C", 0.0, 0.8333, 0.4583], ["C", 0.0, 0.3333, 0.4583], ["Si", 0.1667, 0.6667, 0.4185], ["Si", 0.3333, 0.0, 0.4185], ["Si", 0.1667, 0.1667, 0.4185], ["Si", 0.3333, 0.5, 0.4185], ["Si", 0.5, 0.8333, 0.4185], ["Si", 0.5, 0.3333, 0.4185], ["Si", 0.6667, 0.6667, 0.4185], ["Si", 0.8333, 0.0, 0.4185], ["Si", 0.6667, 0.1667, 0.4185], ["Si", 0.8333, 0.5, 0.4185], ["Si", 0.0, 0.8333, 0.4185], ["Si", 0.0, 0.3333, 0.4185], ["C", 1.0, 0.5, 0.4054], ["C", 0.1667, 0.8333, 0.4054], ["C", 0.0, 0.0, 0.4054], ["C", 0.1667, 0.3333, 0.4054], ["C", 0.3333, 0.6667, 0.4054], ["C", 0.3333, 0.1667, 0.4054], ["C", 0.5, 0.5, 0.4054], ["C", 0.6667, 0.8333, 0.4054], ["C", 0.5, 1.0, 0.4054], ["C", 0.6667, 0.3333, 0.4054], ["C", 0.8333, 0.6667, 0.4054], ["C", 0.8333, 0.1667, 0.4054], ["Si", 1.0, 0.5, 0.3655], ["Si", 0.1667, 0.8333, 0.3655], ["Si", 0.0, 0.0, 0.3655], ["Si", 0.1667, 0.3333, 0.3655], ["Si", 0.3333, 0.6667, 0.3655], ["Si", 0.3333, 0.1667, 0.3655], ["Si", 0.5, 0.5, 0.3655], ["Si", 0.6667, 0.8333, 0.3655], ["Si", 0.5, 1.0, 0.3655], ["Si", 0.6667, 0.3333, 0.3655], ["Si", 0.8333, 0.6667, 0.3655], ["Si", 0.8333, 0.1667, 0.3655], ["C", 0.1667, 0.6667, 0.3522], ["C", 0.3333, 0.0, 0.3522], ["C", 0.1667, 0.1667, 0.3522], ["C", 0.3333, 0.5, 0.3522], ["C", 0.5, 0.8333, 0.3522], ["C", 0.5, 0.3333, 0.3522], ["C", 0.6667, 0.6667, 0.3522], ["C", 0.8333, 0.0, 0.3522], ["C", 0.6667, 0.1667, 0.3522], ["C", 0.8333, 0.5, 0.3522], ["C", 0.0, 0.8333, 0.3522], ["C", 0.0, 0.3333, 0.3522], ["H", 0.1667, 0.6667, 0.3296], ["H", 0.3333, 0.0, 0.3296], ["H", 0.1667, 0.1667, 0.3296], ["H", 0.3333, 0.5, 0.3296], ["H", 0.5, 0.8333, 0.3296], ["H", 0.5, 0.3333, 0.3296], ["H", 0.6667, 0.6667, 0.3296], ["H", 0.8333, 0.0, 0.3296], ["H", 0.6667, 0.1667, 0.3296], ["H", 0.8333, 0.5, 0.3296], ["H", 0.0, 0.8333, 0.3296], ["H", 0.0, 0.3333, 0.3296], ["Si", 0.9972, 0.5039, 0.999], ["Si", 0.1637, 0.8352, 0.0001], ["Si", 0.9961, 0.0018, 0.9986], ["Si", 0.1654, 0.3382, 0.999], ["Si", 0.3303, 0.6696, 0.9993], ["Si", 0.3302, 0.172, 0.0008], ["Si", 0.4951, 0.4983, 0.0], ["Si", 0.659, 0.8326, 0.9975], ["Si", 0.4954, 0.0036, 0.0015], ["Si", 0.6653, 0.3389, 0.0016], ["Si", 0.8306, 0.6755, 0.0007], ["Si", 0.8309, 0.1668, 0.9994], ["C", 0.1637, 0.6681, 0.0129], ["C", 0.33, 0.0031, 0.0139], ["C", 0.1622, 0.169, 0.0127], ["C", 0.3312, 0.5032, 0.0134], ["C", 0.4974, 0.8371, 0.0128], ["C", 0.4982, 0.3345, 0.0142], ["C", 0.6618, 0.6681, 0.013], ["C", 0.8286, 0.9994, 0.0124], ["C", 0.6651, 0.1699, 0.0133], ["C", 0.8316, 0.5064, 0.0132], ["C", 0.9985, 0.8372, 0.0134], ["C", 0.997, 0.3357, 0.0122], ["Si", 0.1662, 0.6666, 0.0527], ["Si", 0.3326, 0.0004, 0.0534], ["Si", 0.1654, 0.1669, 0.0526], ["Si", 0.3329, 0.5007, 0.0528], ["Si", 0.5, 0.8338, 0.0527], ["Si", 0.4996, 0.3335, 0.0535], ["Si", 0.6657, 0.6672, 0.0527], ["Si", 0.8325, 0.9996, 0.0523], ["Si", 0.6665, 0.167, 0.0532], ["Si", 0.8333, 0.5015, 0.0531], ["Si", 0.9998, 0.8342, 0.053], ["Si", 0.9998, 0.3338, 0.0524], ["C", 0.1667, 0.5, 0.0662], ["C", 0.3333, 0.8333, 0.0662], ["C", 0.1667, 1.0, 0.0662], ["C", 0.3333, 0.3333, 0.0662], ["C", 0.5, 0.6667, 0.0662], ["C", 0.5, 0.1667, 0.0662], ["C", 0.6667, 0.5, 0.0662], ["C", 0.8333, 0.8333, 0.0662], ["C", 0.6667, 1.0, 0.0662], ["C", 0.8333, 0.3333, 0.0662], ["C", 0.0, 0.6667, 0.0662], ["C", 0.0, 0.1667, 0.0662], ["Si", 0.1667, 0.5, 0.1062], ["Si", 0.3333, 0.8333, 0.1062], ["Si", 0.1667, 1.0, 0.1062], ["Si", 0.3333, 0.3333, 0.1062], ["Si", 0.5, 0.6667, 0.1062], ["Si", 0.5, 0.1667, 0.1062], ["Si", 0.6667, 0.5, 0.1062], ["Si", 0.8333, 0.8333, 0.1062], ["Si", 0.6667, 1.0, 0.1062], ["Si", 0.8333, 0.3333, 0.1062], ["Si", 0.0, 0.6667, 0.1062], ["Si", 0.0, 0.1667, 0.1062], ["C", 0.1667, 0.6667, 0.1195], ["C", 0.3333, 0.0, 0.1195], ["C", 0.1667, 0.1667, 0.1195], ["C", 0.3333, 0.5, 0.1195], ["C", 0.5, 0.8333, 0.1195], ["C", 0.5, 0.3333, 0.1195], ["C", 0.6667, 0.6667, 0.1195], ["C", 0.8333, 0.0, 0.1195], ["C", 0.6667, 0.1667, 0.1195], ["C", 0.8333, 0.5, 0.1195], ["C", 0.0, 0.8333, 0.1195], ["C", 0.0, 0.3333, 0.1195], ["Si", 0.1667, 0.6667, 0.1593], ["Si", 0.3333, 0.0, 0.1593], ["Si", 0.1667, 0.1667, 0.1593], ["Si", 0.3333, 0.5, 0.1593], ["Si", 0.5, 0.8333, 0.1593], ["Si", 0.5, 0.3333, 0.1593], ["Si", 0.6667, 0.6667, 0.1593], ["Si", 0.8333, 0.0, 0.1593], ["Si", 0.6667, 0.1667, 0.1593], ["Si", 0.8333, 0.5, 0.1593], ["Si", 0.0, 0.8333, 0.1593], ["Si", 0.0, 0.3333, 0.1593], ["C", 1.0, 0.5, 0.1724], ["C", 0.1667, 0.8333, 0.1724], ["C", 0.0, 0.0, 0.1724], ["C", 0.1667, 0.3333, 0.1724], ["C", 0.3333, 0.6667, 0.1724], ["C", 0.3333, 0.1667, 0.1724], ["C", 0.5, 0.5, 0.1724], ["C", 0.6667, 0.8333, 0.1724], ["C", 0.5, 1.0, 0.1724], ["C", 0.6667, 0.3333, 0.1724], ["C", 0.8333, 0.6667, 0.1724], ["C", 0.8333, 0.1667, 0.1724], ["Si", 1.0, 0.5, 0.2124], ["Si", 0.1667, 0.8333, 0.2124], ["Si", 0.0, 0.0, 0.2124], ["Si", 0.1667, 0.3333, 0.2124], ["Si", 0.3333, 0.6667, 0.2124], ["Si", 0.3333, 0.1667, 0.2124], ["Si", 0.5, 0.5, 0.2124], ["Si", 0.6667, 0.8333, 0.2124], ["Si", 0.5, 1.0, 0.2124], ["Si", 0.6667, 0.3333, 0.2124], ["Si", 0.8333, 0.6667, 0.2124], ["Si", 0.8333, 0.1667, 0.2124], ["C", 0.1667, 0.6667, 0.2257], ["C", 0.3333, 0.0, 0.2257], ["C", 0.1667, 0.1667, 0.2257], ["C", 0.3333, 0.5, 0.2257], ["C", 0.5, 0.8333, 0.2257], ["C", 0.5, 0.3333, 0.2257], ["C", 0.6667, 0.6667, 0.2257], ["C", 0.8333, 0.0, 0.2257], ["C", 0.6667, 0.1667, 0.2257], ["C", 0.8333, 0.5, 0.2257], ["C", 0.0, 0.8333, 0.2257], ["C", 0.0, 0.3333, 0.2257], ["H", 0.1667, 0.6667, 0.2482], ["H", 0.3333, 0.0, 0.2482], ["H", 0.1667, 0.1667, 0.2482], ["H", 0.3333, 0.5, 0.2482], ["H", 0.5, 0.8333, 0.2482], ["H", 0.5, 0.3333, 0.2482], ["H", 0.6667, 0.6667, 0.2482], ["H", 0.8333, 0.0, 0.2482], ["H", 0.6667, 0.1667, 0.2482], ["H", 0.8333, 0.5, 0.2482], ["H", 0.0, 0.8333, 0.2482], ["H", 0.0, 0.3333, 0.2482], ["O", 0.8567, 0.2075, 0.7164], ["O", 0.335, 0.0285, 0.9164], ["N", 0.5416, 0.9008, 0.716], ["O", 0.3373, 0.6799, 0.9654], ["Al", 0.3262, 0.3845, 0.9447], ["O", 0.6816, 0.3548, 0.6137], ["O", 0.4125, 0.5527, 0.9231], ["N", 0.8284, 0.9051, 0.8483], ["N", 0.1106, 0.278, 0.7505], ["O", 0.5892, 0.68, 0.8724], ["O", 0.3974, 0.0631, 0.8667], ["Ga", 0.2994, 0.4072, 0.7349], ["Ga", 0.8985, 0.091, 0.8316], ["O", 0.4811, 0.471, 0.9665], ["Ga", 0.5411, 0.7382, 0.7365], ["N", 0.0844, 0.2039, 0.8165], ["Al", 0.4775, 0.7243, 0.942], ["Ga", 0.8455, 0.1993, 0.6777], ["O", 0.3569, 0.0551, 0.662], ["Ga", 0.4831, 0.0071, 0.8966], ["O", 0.5156, 0.381, 0.6674], ["Ga", 0.1975, 0.4098, 0.6723], ["O", 0.1301, 0.0678, 0.8701], ["O", 0.2433, 0.4927, 0.8019], ["Al", 0.9404, 0.9974, 0.8805], ["O", 0.9592, 0.6027, 0.6616], ["O", 0.6237, 0.0093, 0.8707], ["O", 0.712, 0.3355, 0.8635], ["O", 0.4859, 0.3534, 0.8848], ["N", 0.1474, 0.712, 0.779], ["N", 0.4853, 0.5498, 0.7252], ["O", 0.4884, 0.5069, 0.6126], ["O", 0.9878, 0.0233, 0.6138], ["O", 0.668, 0.7349, 0.6777], ["O", 0.9785, 0.9844, 0.9644], ["O", 0.5604, 0.1935, 0.8163], ["N", 0.647, 0.8146, 0.613], ["Ga", 0.712, 0.7076, 0.8412], ["Ga", 0.5023, 0.9394, 0.778], ["Ga", 0.5596, 0.3398, 0.8393], ["O", 0.7578, 0.8712, 0.7369], ["Ga", 0.6598, 0.3667, 0.8986], ["O", 0.0861, 0.0501, 0.7035], ["O", 0.6274, 0.3365, 0.769], ["Al", 0.3175, 0.0115, 0.9527], ["N", 0.6435, 0.5316, 0.8236], ["Ga", 0.1942, 0.9023, 0.7763], ["O", 0.5068, 0.0164, 0.6114], ["Ga", 0.3819, 0.3411, 0.6352], ["Ga", 0.7276, 0.0389, 0.7368], ["O", 0.1881, 0.3547, 0.6094], ["O", 0.1759, 0.3442, 0.9651], ["O", 0.6791, 0.345, 0.966], ["O", 0.5001, 0.1445, 0.7109], ["Ga", 0.286, 0.6797, 0.7937], ["Ga", 0.6015, 0.8741, 0.6801], ["Ga", 0.8817, 0.8829, 0.6851], ["Al", 0.0052, 0.3676, 0.7327], ["Ga", 0.3089, 0.1531, 0.8915], ["Al", 0.3921, 0.9491, 0.7192], ["Ga", 0.1842, 0.1099, 0.8296], ["O", 0.0672, 0.9602, 0.7592], ["O", 0.859, 0.6809, 0.6131], ["O", 0.3593, 0.2858, 0.8325], ["Al", 0.1327, 0.1204, 0.7385], ["O", 0.5021, 0.8482, 0.9128], ["O", 0.8268, 0.8919, 0.9092], ["O", 0.8157, 0.1623, 0.9649], ["Al", 0.0043, 0.7448, 0.636], ["O", 0.8157, 0.2032, 0.8259], ["N", 0.6948, 0.067, 0.7734], ["O", 0.489, 0.0245, 0.9656], ["O", 0.85, 0.1647, 0.613], ["Al", 0.8239, 0.8522, 0.9472], ["Ga", 0.6677, 0.1749, 0.9509], ["Ga", 0.4092, 0.0183, 0.8297], ["O", 0.0095, 0.3249, 0.6571], ["O", 0.2382, 0.2597, 0.9139], ["Ga", 0.8408, 0.4235, 0.6376], ["O", 0.8319, 0.6868, 0.9649], ["Ga", 0.8392, 0.5278, 0.9497], ["O", 0.9923, 0.5015, 0.6125], ["O", 0.1781, 0.8533, 0.966], ["O", 0.4517, 0.7451, 0.7694], ["O", 0.904, 0.7542, 0.7094], ["Ga", 0.4715, 0.6812, 0.6311], ["O", 0.1765, 0.8356, 0.616], ["N", 0.3795, 0.9969, 0.7573], ["O", 0.3394, 0.1849, 0.6125], ["O", 0.4475, 0.824, 0.6562], ["O", 0.7293, 0.2752, 0.6654], ["N", 0.651, 0.8167, 0.9615], ["Ga", 0.3661, 0.9191, 0.6365], ["Ga", 0.5366, 0.2222, 0.6751], ["Ga", 0.6507, 0.8642, 0.8877], ["O", 0.0296, 0.8851, 0.6598], ["Ga", 0.0687, 0.322, 0.7867], ["O", 0.33, 0.1704, 0.966], ["Ga", 0.6834, 0.5152, 0.7861], ["O", 0.1715, 0.439, 0.7083], ["N", 0.9336, 0.1718, 0.8776], ["Ga", 0.2555, 0.3904, 0.8324], ["Ga", 0.4337, 0.5103, 0.8866], ["O", 0.3874, 0.5402, 0.661], ["N", 0.9312, 0.375, 0.7731], ["Ga", 0.7407, 0.2419, 0.7905], ["O", 0.6318, 0.1891, 0.9138], ["Al", 0.1851, 0.9918, 0.6814], ["Ga", 0.9708, 0.5697, 0.7663], ["Ga", 0.4719, 0.201, 0.7488], ["Ga", 0.7755, 0.2021, 0.8643], ["N", 0.8044, 0.0082, 0.6685], ["Ga", 0.0167, 0.6706, 0.6996], ["O", 0.3254, 0.2361, 0.7378], ["O", 0.9851, 0.5116, 0.9649], ["Ga", 0.0547, 0.2112, 0.6308], ["O", 0.2125, 0.858, 0.7017], ["N", 0.8455, 0.6482, 0.7691], ["O", 0.2307, 0.9855, 0.8135], ["O", 0.3228, 0.6714, 0.6105], ["N", 0.2599, 0.4578, 0.8681], ["O", 0.4154, 0.8638, 0.8138], ["Ga", 0.1231, 0.3005, 0.888], ["O", 0.7903, 0.5301, 0.9142], ["Ga", 0.5304, 0.5451, 0.6871], ["Ga", 0.8829, 0.8018, 0.7471], ["Ga", 0.7887, 0.9757, 0.6286], ["O", 0.9908, 0.5316, 0.7251], ["O", 0.2085, 0.2485, 0.6574]]}, "structure_after_r2scan": {"lattice_angstrom": [[9.228, 5.328, 0.0], [-9.228, 5.328, 0.0], [0.0, 0.0, 47.428]], "sites_fractional": [["Si", 0.9995, 0.5017, 0.578], ["Si", 0.1711, 0.8333, 0.5786], ["Si", 0.0014, 0.0032, 0.5778], ["Si", 0.1726, 0.3401, 0.5758], ["Si", 0.3331, 0.6688, 0.5765], ["Si", 0.3368, 0.1688, 0.5784], ["Si", 0.5012, 0.4986, 0.5774], ["Si", 0.661, 0.8256, 0.5772], ["Si", 0.5045, 0.0023, 0.5776], ["Si", 0.6735, 0.3361, 0.5796], ["Si", 0.8366, 0.6674, 0.579], ["Si", 0.8361, 0.1654, 0.5779], ["C", 0.1659, 0.6667, 0.5645], ["C", 0.3348, 0.0005, 0.5654], ["C", 0.1685, 0.1683, 0.5647], ["C", 0.338, 0.5043, 0.5636], ["C", 0.4998, 0.834, 0.5636], ["C", 0.5043, 0.3335, 0.5654], ["C", 0.6685, 0.6636, 0.5646], ["C", 0.832, 0.997, 0.5648], ["C", 0.6712, 0.1689, 0.5653], ["C", 0.8349, 0.5017, 0.5645], ["C", 0.0043, 0.8366, 0.5661], ["C", 0.0008, 0.3346, 0.565], ["Si", 0.1662, 0.6667, 0.5247], ["Si", 0.333, 0.9997, 0.5251], ["Si", 0.1668, 0.1663, 0.5248], ["Si", 0.3345, 0.5011, 0.5242], ["Si", 0.4999, 0.8334, 0.5244], ["Si", 0.5013, 0.3336, 0.5252], ["Si", 0.667, 0.6654, 0.5248], ["Si", 0.8326, 0.9992, 0.5248], ["Si", 0.6677, 0.1673, 0.5251], ["Si", 0.833, 0.5, 0.525], ["Si", 0.001, 0.834, 0.5253], ["Si", 0.9994, 0.3336, 0.5248], ["C", 0.1667, 0.5, 0.5116], ["C", 0.3333, 0.8333, 0.5116], ["C", 0.1667, 1.0, 0.5116], ["C", 0.3333, 0.3333, 0.5116], ["C", 0.5, 0.6667, 0.5116], ["C", 0.5, 0.1667, 0.5116], ["C", 0.6667, 0.5, 0.5116], ["C", 0.8333, 0.8333, 0.5116], ["C", 0.6667, 1.0, 0.5116], ["C", 0.8333, 0.3333, 0.5116], ["C", 0.0, 0.6667, 0.5116], ["C", 0.0, 0.1667, 0.5116], ["Si", 0.1667, 0.5, 0.4716], ["Si", 0.3333, 0.8333, 0.4716], ["Si", 0.1667, 1.0, 0.4716], ["Si", 0.3333, 0.3333, 0.4716], ["Si", 0.5, 0.6667, 0.4716], ["Si", 0.5, 0.1667, 0.4716], ["Si", 0.6667, 0.5, 0.4716], ["Si", 0.8333, 0.8333, 0.4716], ["Si", 0.6667, 1.0, 0.4716], ["Si", 0.8333, 0.3333, 0.4716], ["Si", 0.0, 0.6667, 0.4716], ["Si", 0.0, 0.1667, 0.4716], ["C", 0.1667, 0.6667, 0.4583], ["C", 0.3333, 0.0, 0.4583], ["C", 0.1667, 0.1667, 0.4583], ["C", 0.3333, 0.5, 0.4583], ["C", 0.5, 0.8333, 0.4583], ["C", 0.5, 0.3333, 0.4583], ["C", 0.6667, 0.6667, 0.4583], ["C", 0.8333, 0.0, 0.4583], ["C", 0.6667, 0.1667, 0.4583], ["C", 0.8333, 0.5, 0.4583], ["C", 0.0, 0.8333, 0.4583], ["C", 0.0, 0.3333, 0.4583], ["Si", 0.1667, 0.6667, 0.4185], ["Si", 0.3333, 0.0, 0.4185], ["Si", 0.1667, 0.1667, 0.4185], ["Si", 0.3333, 0.5, 0.4185], ["Si", 0.5, 0.8333, 0.4185], ["Si", 0.5, 0.3333, 0.4185], ["Si", 0.6667, 0.6667, 0.4185], ["Si", 0.8333, 0.0, 0.4185], ["Si", 0.6667, 0.1667, 0.4185], ["Si", 0.8333, 0.5, 0.4185], ["Si", 0.0, 0.8333, 0.4185], ["Si", 0.0, 0.3333, 0.4185], ["C", 1.0, 0.5, 0.4054], ["C", 0.1667, 0.8333, 0.4054], ["C", 0.0, 0.0, 0.4054], ["C", 0.1667, 0.3333, 0.4054], ["C", 0.3333, 0.6667, 0.4054], ["C", 0.3333, 0.1667, 0.4054], ["C", 0.5, 0.5, 0.4054], ["C", 0.6667, 0.8333, 0.4054], ["C", 0.5, 1.0, 0.4054], ["C", 0.6667, 0.3333, 0.4054], ["C", 0.8333, 0.6667, 0.4054], ["C", 0.8333, 0.1667, 0.4054], ["Si", 1.0, 0.5, 0.3655], ["Si", 0.1667, 0.8333, 0.3655], ["Si", 0.0, 0.0, 0.3655], ["Si", 0.1667, 0.3333, 0.3655], ["Si", 0.3333, 0.6667, 0.3655], ["Si", 0.3333, 0.1667, 0.3655], ["Si", 0.5, 0.5, 0.3655], ["Si", 0.6667, 0.8333, 0.3655], ["Si", 0.5, 1.0, 0.3655], ["Si", 0.6667, 0.3333, 0.3655], ["Si", 0.8333, 0.6667, 0.3655], ["Si", 0.8333, 0.1667, 0.3655], ["C", 0.1667, 0.6667, 0.3522], ["C", 0.3333, 0.0, 0.3522], ["C", 0.1667, 0.1667, 0.3522], ["C", 0.3333, 0.5, 0.3522], ["C", 0.5, 0.8333, 0.3522], ["C", 0.5, 0.3333, 0.3522], ["C", 0.6667, 0.6667, 0.3522], ["C", 0.8333, 0.0, 0.3522], ["C", 0.6667, 0.1667, 0.3522], ["C", 0.8333, 0.5, 0.3522], ["C", 0.0, 0.8333, 0.3522], ["C", 0.0, 0.3333, 0.3522], ["H", 0.1667, 0.6667, 0.3296], ["H", 0.3333, 0.0, 0.3296], ["H", 0.1667, 0.1667, 0.3296], ["H", 0.3333, 0.5, 0.3296], ["H", 0.5, 0.8333, 0.3296], ["H", 0.5, 0.3333, 0.3296], ["H", 0.6667, 0.6667, 0.3296], ["H", 0.8333, 0.0, 0.3296], ["H", 0.6667, 0.1667, 0.3296], ["H", 0.8333, 0.5, 0.3296], ["H", 0.0, 0.8333, 0.3296], ["H", 0.0, 0.3333, 0.3296], ["Si", 0.9986, 0.5007, 0.999], ["Si", 0.1637, 0.8319, 0.0001], ["Si", 0.9957, 0.9971, 0.9987], ["Si", 0.1666, 0.3341, 0.9988], ["Si", 0.3309, 0.6651, 0.9992], ["Si", 0.3311, 0.1693, 0.0009], ["Si", 0.4962, 0.4954, 0.0007], ["Si", 0.6599, 0.8281, 0.9975], ["Si", 0.4966, 0.9997, 0.0019], ["Si", 0.6654, 0.3342, 0.0016], ["Si", 0.8309, 0.6699, 0.0008], ["Si", 0.8332, 0.1641, 0.9997], ["C", 0.1648, 0.6656, 0.0127], ["C", 0.3307, 0.0008, 0.0137], ["C", 0.1628, 0.1651, 0.0126], ["C", 0.3315, 0.4998, 0.0135], ["C", 0.4977, 0.8333, 0.0126], ["C", 0.4989, 0.3311, 0.0141], ["C", 0.6632, 0.6649, 0.0131], ["C", 0.8294, 0.9964, 0.0124], ["C", 0.6661, 0.1666, 0.0134], ["C", 0.8318, 0.502, 0.013], ["C", 0.9985, 0.8331, 0.0133], ["C", 0.999, 0.3334, 0.0121], ["Si", 0.1663, 0.6661, 0.0526], ["Si", 0.3326, 0.0001, 0.0534], ["Si", 0.1655, 0.1661, 0.0526], ["Si", 0.3328, 0.5, 0.0528], ["Si", 0.5001, 0.8331, 0.0527], ["Si", 0.4997, 0.3328, 0.0535], ["Si", 0.666, 0.6666, 0.0529], ["Si", 0.8324, 0.9989, 0.0524], ["Si", 0.6667, 0.1665, 0.0533], ["Si", 0.8332, 0.5008, 0.0531], ["Si", 0.9997, 0.8334, 0.053], ["Si", 0.0004, 0.3335, 0.0524], ["C", 0.1667, 0.5, 0.0662], ["C", 0.3333, 0.8333, 0.0662], ["C", 0.1667, 1.0, 0.0662], ["C", 0.3333, 0.3333, 0.0662], ["C", 0.5, 0.6667, 0.0662], ["C", 0.5, 0.1667, 0.0662], ["C", 0.6667, 0.5, 0.0662], ["C", 0.8333, 0.8333, 0.0662], ["C", 0.6667, 1.0, 0.0662], ["C", 0.8333, 0.3333, 0.0662], ["C", 0.0, 0.6667, 0.0662], ["C", 0.0, 0.1667, 0.0662], ["Si", 0.1667, 0.5, 0.1062], ["Si", 0.3333, 0.8333, 0.1062], ["Si", 0.1667, 1.0, 0.1062], ["Si", 0.3333, 0.3333, 0.1062], ["Si", 0.5, 0.6667, 0.1062], ["Si", 0.5, 0.1667, 0.1062], ["Si", 0.6667, 0.5, 0.1062], ["Si", 0.8333, 0.8333, 0.1062], ["Si", 0.6667, 1.0, 0.1062], ["Si", 0.8333, 0.3333, 0.1062], ["Si", 0.0, 0.6667, 0.1062], ["Si", 0.0, 0.1667, 0.1062], ["C", 0.1667, 0.6667, 0.1195], ["C", 0.3333, 0.0, 0.1195], ["C", 0.1667, 0.1667, 0.1195], ["C", 0.3333, 0.5, 0.1195], ["C", 0.5, 0.8333, 0.1195], ["C", 0.5, 0.3333, 0.1195], ["C", 0.6667, 0.6667, 0.1195], ["C", 0.8333, 0.0, 0.1195], ["C", 0.6667, 0.1667, 0.1195], ["C", 0.8333, 0.5, 0.1195], ["C", 0.0, 0.8333, 0.1195], ["C", 0.0, 0.3333, 0.1195], ["Si", 0.1667, 0.6667, 0.1593], ["Si", 0.3333, 0.0, 0.1593], ["Si", 0.1667, 0.1667, 0.1593], ["Si", 0.3333, 0.5, 0.1593], ["Si", 0.5, 0.8333, 0.1593], ["Si", 0.5, 0.3333, 0.1593], ["Si", 0.6667, 0.6667, 0.1593], ["Si", 0.8333, 0.0, 0.1593], ["Si", 0.6667, 0.1667, 0.1593], ["Si", 0.8333, 0.5, 0.1593], ["Si", 0.0, 0.8333, 0.1593], ["Si", 0.0, 0.3333, 0.1593], ["C", 1.0, 0.5, 0.1724], ["C", 0.1667, 0.8333, 0.1724], ["C", 0.0, 0.0, 0.1724], ["C", 0.1667, 0.3333, 0.1724], ["C", 0.3333, 0.6667, 0.1724], ["C", 0.3333, 0.1667, 0.1724], ["C", 0.5, 0.5, 0.1724], ["C", 0.6667, 0.8333, 0.1724], ["C", 0.5, 1.0, 0.1724], ["C", 0.6667, 0.3333, 0.1724], ["C", 0.8333, 0.6667, 0.1724], ["C", 0.8333, 0.1667, 0.1724], ["Si", 1.0, 0.5, 0.2124], ["Si", 0.1667, 0.8333, 0.2124], ["Si", 0.0, 0.0, 0.2124], ["Si", 0.1667, 0.3333, 0.2124], ["Si", 0.3333, 0.6667, 0.2124], ["Si", 0.3333, 0.1667, 0.2124], ["Si", 0.5, 0.5, 0.2124], ["Si", 0.6667, 0.8333, 0.2124], ["Si", 0.5, 1.0, 0.2124], ["Si", 0.6667, 0.3333, 0.2124], ["Si", 0.8333, 0.6667, 0.2124], ["Si", 0.8333, 0.1667, 0.2124], ["C", 0.1667, 0.6667, 0.2257], ["C", 0.3333, 0.0, 0.2257], ["C", 0.1667, 0.1667, 0.2257], ["C", 0.3333, 0.5, 0.2257], ["C", 0.5, 0.8333, 0.2257], ["C", 0.5, 0.3333, 0.2257], ["C", 0.6667, 0.6667, 0.2257], ["C", 0.8333, 0.0, 0.2257], ["C", 0.6667, 0.1667, 0.2257], ["C", 0.8333, 0.5, 0.2257], ["C", 0.0, 0.8333, 0.2257], ["C", 0.0, 0.3333, 0.2257], ["H", 0.1667, 0.6667, 0.2482], ["H", 0.3333, 0.0, 0.2482], ["H", 0.1667, 0.1667, 0.2482], ["H", 0.3333, 0.5, 0.2482], ["H", 0.5, 0.8333, 0.2482], ["H", 0.5, 0.3333, 0.2482], ["H", 0.6667, 0.6667, 0.2482], ["H", 0.8333, 0.0, 0.2482], ["H", 0.6667, 0.1667, 0.2482], ["H", 0.8333, 0.5, 0.2482], ["H", 0.0, 0.8333, 0.2482], ["H", 0.0, 0.3333, 0.2482], ["O", 0.8615, 0.1722, 0.7168], ["O", 0.3457, 0.0123, 0.9169], ["N", 0.5516, 0.8647, 0.7162], ["O", 0.3382, 0.669, 0.9652], ["Al", 0.3287, 0.3543, 0.9462], ["O", 0.6898, 0.3416, 0.614], ["O", 0.4131, 0.5246, 0.9228], ["N", 0.8392, 0.8712, 0.8478], ["N", 0.1167, 0.2371, 0.7495], ["O", 0.5955, 0.6491, 0.8721], ["O", 0.4041, 0.0299, 0.8667], ["Ga", 0.3069, 0.3684, 0.7345], ["Ga", 0.9088, 0.0602, 0.8322], ["O", 0.4836, 0.4688, 0.9671], ["Ga", 0.5507, 0.702, 0.7365], ["N", 0.0942, 0.1682, 0.8162], ["Al", 0.4765, 0.6958, 0.9427], ["Ga", 0.8464, 0.1686, 0.6783], ["O", 0.355, 0.0149, 0.6606], ["Ga", 0.4891, 0.9791, 0.8975], ["O", 0.5118, 0.3461, 0.6671], ["Ga", 0.2008, 0.394, 0.6727], ["O", 0.1375, 0.0353, 0.87], ["O", 0.2555, 0.4552, 0.8007], ["Al", 0.9458, 0.9638, 0.8804], ["O", 0.9523, 0.562, 0.6621], ["O", 0.631, 0.9796, 0.8711], ["O", 0.721, 0.3059, 0.8631], ["O", 0.4931, 0.3241, 0.8842], ["N", 0.1565, 0.6746, 0.7793], ["N", 0.4924, 0.5139, 0.725], ["O", 0.4885, 0.4968, 0.6127], ["O", 0.9909, 0.0179, 0.6137], ["O", 0.6764, 0.7041, 0.6774], ["O", 0.9771, 0.9765, 0.9645], ["O", 0.5688, 0.1582, 0.8163], ["N", 0.6493, 0.807, 0.6129], ["Ga", 0.7186, 0.6741, 0.8414], ["Ga", 0.5114, 0.9029, 0.7782], ["Ga", 0.5674, 0.3054, 0.8391], ["O", 0.7641, 0.8332, 0.7386], ["Ga", 0.6688, 0.3411, 0.8979], ["O", 0.0999, 0.0135, 0.7024], ["O", 0.637, 0.2992, 0.7685], ["Al", 0.3216, 0.0065, 0.9532], ["N", 0.6516, 0.4977, 0.8231], ["Ga", 0.2042, 0.8659, 0.7762], ["O", 0.5091, 0.0067, 0.6116], ["Ga", 0.3848, 0.3277, 0.6356], ["Ga", 0.7356, 0.0014, 0.7369], ["O", 0.1865, 0.3545, 0.6099], ["O", 0.1793, 0.3331, 0.9649], ["O", 0.6785, 0.3368, 0.9657], ["O", 0.5003, 0.1044, 0.7095], ["Ga", 0.2965, 0.6424, 0.7936], ["Ga", 0.6125, 0.8447, 0.6799], ["Ga", 0.8896, 0.8453, 0.6827], ["Al", 0.0117, 0.3307, 0.733], ["Ga", 0.3171, 0.1277, 0.8911], ["Al", 0.3989, 0.9094, 0.7184], ["Ga", 0.1918, 0.0721, 0.8297], ["O", 0.077, 0.9212, 0.7584], ["O", 0.857, 0.6752, 0.613], ["O", 0.368, 0.249, 0.832], ["Al", 0.143, 0.0814, 0.7375], ["O", 0.5003, 0.8154, 0.912], ["O", 0.8279, 0.8648, 0.9092], ["O", 0.8206, 0.1588, 0.9652], ["Al", 0.0017, 0.6956, 0.6334], ["O", 0.8238, 0.1705, 0.8257], ["N", 0.7035, 0.0309, 0.7734], ["O", 0.4906, 0.0202, 0.9661], ["O", 0.8523, 0.1592, 0.6136], ["Al", 0.8245, 0.839, 0.948], ["Ga", 0.6698, 0.1655, 0.9516], ["Ga", 0.4189, 0.9829, 0.8301], ["O", 0.0066, 0.3105, 0.6581], ["O", 0.2443, 0.2333, 0.9138], ["Ga", 0.8447, 0.3854, 0.6379], ["O", 0.8321, 0.6771, 0.9646], ["Ga", 0.8384, 0.5175, 0.9497], ["O", 0.9952, 0.5131, 0.613], ["O", 0.1783, 0.8513, 0.9661], ["O", 0.4627, 0.7091, 0.7696], ["O", 0.9086, 0.7191, 0.7091], ["Ga", 0.4776, 0.6639, 0.6307], ["O", 0.176, 0.8171, 0.6148], ["N", 0.389, 0.9584, 0.7568], ["O", 0.3399, 0.1755, 0.6125], ["O", 0.4578, 0.802, 0.6569], ["O", 0.724, 0.235, 0.665], ["N", 0.6517, 0.807, 0.9614], ["Ga", 0.3669, 0.8781, 0.6336], ["Ga", 0.5296, 0.1814, 0.6732], ["Ga", 0.6513, 0.8313, 0.8883], ["O", 0.0319, 0.8389, 0.6591], ["Ga", 0.0798, 0.2827, 0.7861], ["O", 0.334, 0.1709, 0.9652], ["Ga", 0.6917, 0.478, 0.7858], ["O", 0.1801, 0.41, 0.7095], ["N", 0.9418, 0.1396, 0.8761], ["Ga", 0.265, 0.3534, 0.8318], ["Ga", 0.4383, 0.4809, 0.887], ["O", 0.3933, 0.5198, 0.6613], ["N", 0.9431, 0.3387, 0.7729], ["Ga", 0.7515, 0.2054, 0.7905], ["O", 0.6401, 0.1652, 0.9136], ["Al", 0.1881, 0.9442, 0.6805], ["Ga", 0.9806, 0.5327, 0.7658], ["Ga", 0.4822, 0.1626, 0.7479], ["Ga", 0.7815, 0.1695, 0.8642], ["N", 0.8139, 0.9809, 0.6684], ["Ga", 0.0163, 0.6309, 0.6991], ["O", 0.3355, 0.2003, 0.7389], ["O", 0.9869, 0.5067, 0.9648], ["Ga", 0.0579, 0.2041, 0.6303], ["O", 0.2173, 0.8141, 0.7013], ["N", 0.855, 0.61, 0.7688], ["O", 0.2407, 0.9499, 0.8132], ["O", 0.3321, 0.6765, 0.6113], ["N", 0.2674, 0.4234, 0.867], ["O", 0.4244, 0.8282, 0.8138], ["Ga", 0.1299, 0.2701, 0.8876], ["O", 0.7944, 0.5074, 0.9133], ["Ga", 0.5361, 0.5143, 0.6866], ["Ga", 0.8907, 0.7639, 0.7468], ["Ga", 0.7965, 0.9633, 0.6282], ["O", 0.9937, 0.4933, 0.7248], ["O", 0.2072, 0.2363, 0.6567]]}, "definitions": "The barrier for holes is the channel's valence edge less the insulator's, and that for electrons is the insulator's conduction edge less the channel's. By our own rule, the glass's valence edge passes over one filled level for every 20 anions, which in oxides usually puts it 0.2 to 0.7 eV under the highest, and with nitrogen can put it further. Its conduction edge passes over up to as many empty levels that are spread over fewer than ten atoms.", "run_times": ["r²SCAN and HSE06 on the channel's crystal (8 atoms): 8 s on 16 vCPUs (Intel Xeon).", "melt, quench and vibrations of the glass with PET-MAD, 6 runs (130 atoms): 993 to 3,132 s each on 4 vCPUs (AMD EPYC, Intel Xeon).", "r²SCAN relaxation of the glass in the DFT code, 6 runs (130 atoms): 230 to 452 s each on 16 vCPUs (Intel Xeon).", "levels of the glass in the DFT code, once with HSE06 and twice with dielectric-dependent PBE0, 6 runs (130 atoms): 553 to 973 s each on 16 vCPUs (AMD EPYC, Intel Xeon).", "melt and quench of the insulator on the channel with PET-MAD, 10 runs (297 atoms): 1,329 to 4,866 s each on 16 vCPUs (AMD EPYC).", "r²SCAN relaxation of the stack in the DFT code, 10 runs (393 atoms): 196 to 638 s each on 16 vCPUs (Intel Xeon)."]}